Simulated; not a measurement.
{"formula": "Cs2PdPoO6", "space_group": "P-3m1", "property": "refractive index and optical absorption", "method": {"name": "r²SCAN by independent particles, moved to HSE06's gap, without excitons, local fields, phonons or spin–orbit coupling", "program": "dft", "known_error": "In our tests on 54 crystals with direct gaps over 1.2 eV, it missed the refractive index measured below the gap by 3% on average, while Abbe numbers were about a quarter too high, and absorption near the edge was often only half the measured."}, "notes": ["If p, d or f levels of Po form a band edge, spin–orbit coupling mixes them, which can brighten a weak or forbidden transition, though not one that parity forbids, and can shrink the spread between polarisations.", "If this gap lies between the filled and the empty d levels of Pd, excitations within that shell can absorb light far below it.", "The onsets share the error of HSE06's gap. We have no test on such crystals, and in our tests on nine compounds of Pd, Pt or Ir without moments, none an oxide, fluoride or chloride, HSE06 missed the measured gap by 0.3 eV on average, either way.", "The remaining notes are on the crystal's structure and ground state.", "Nearly all the compounds of Po from which the hull is built are copies of like elements' compounds, so a missing competing phase is likelier than usual.", "In our tests on compounds of Rh, Ir, Pd, Pt or Au with oxygen or a halogen, the gap in r²SCAN was typically 30 to 50% narrower than HSE06's, which may itself be too wide."], "values": {"refractive_index_at_long_wavelengths": 2.03, "electronic_permittivity": 4.12, "refractive_index_at_589_nm": 2.12, "refractive_index_at_589_nm_by_polarisation": {"across c": 1.95, "along c": 2.43}, "birefringence_at_long_wavelengths": 0.399, "birefringence_at_589_nm": 0.475, "abbe_number": 14, "onset_of_direct_absorption_at_1_per_μm_eV": 3.66, "onset_above_band_gap_eV": 0.3, "onset_of_direct_absorption_at_10_per_μm_eV": 4.04, "direct_absorption_at_589_nm_per_μm": 0, "efficiency_of_an_ideal_solar_cell_0.5_μm_thick_by_direct_absorption_percent": 0.7}, "structure": {"cell": {"a": 6.496, "c": 5.538}, "sites": [["Cs", "2d", "1/3", "2/3", 0.1708], ["Pd", "1a", 0, 0, 0], ["Po", "1b", 0, 0, 0.5], ["O", "6i", 0.1345, 0.8655, 0.7578]], "relaxed_in": "r²SCAN", "starting_structure": "a guess, made by putting other elements into another crystal's structure, with its cell estimated from like compounds, by learned potentials and a fit to DFT's volumes"}, "ground_state": {"method": "r²SCAN", "program": "dft", "energy_above_hull_meV_per_atom": 3, "magnetic_order": "none"}, "notes_on_the_results": {"notes": ["Every transition is moved up by 1.19 eV, which makes the least direct gap 3.36 eV, as in HSE06. That is also its band gap.", "The transition across r²SCAN's least direct gap, at Γ, is forbidden or nearly so: its Kane energy 2|p|²/m is under 0.01 eV. The first transition at that point whose mean Kane energy is 1 eV or more lies 0.77 eV higher.", "Direct absorption that is under 1 per μm, but can still matter in a thick piece, begins at the least direct gap of 3.36 eV.", "Some polarisation reaches 1 per μm at 3.64 eV, and at 4.00 eV all of them do, a spread of 0.36 eV. By axis, it is first reached at 3.64 eV across c and 4.00 eV along c. In between, the strongest absorption falls back to 0.53 per μm, at 3.94 eV.", "Up to 10 eV, the mean ε₂, smoothed by 0.1 eV, has 5 peaks, of which the lowest in energy and the most prominent are 8.7 at 4.6 eV, 11 at 6.1 eV, 2.5 at 7.8 eV and 3.4 at 9.1 eV."]}, "run_times": {"this_property": ["HSE06 single point (10 atoms, 48 k-points): 21 s on 16 vCPUs (Intel Xeon).", "r²SCAN single point with independent-particle optics, 2 runs (10 atoms, 5×5×5 k-mesh): 25 s (1 k-point for the optics, 22 empty bands) and 11 min (45 empty bands, k·p interpolation between the k-points) on 4 vCPUs (Intel Xeon).", "Together these used 53 vCPU-minutes."]}}